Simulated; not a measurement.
{"formula": "Hf7TiO16", "space_group": "P1", "property": "point defect", "of": {"defect": "interstitial H"}, "method": {"name": "r²SCAN supercell at one k-point, searched from several starting structures in PBEsol, corrected for its size, and set against HSE06's band edges", "program": "VASP 6.6.1, with our DFT code for the band edges and the permittivity, and pydefect 0.10.1 for the correction", "known_error": "This sort of defect wasn't checked systematically, but donors' levels deeper than 0.1 eV were 0.4 eV from measured ones on average, and anion vacancies' 0.6 eV; formation energies were 0.5 eV off for Schottky and Frenkel pairs, nearly all in halides, and a like calculation of neutral oxygen vacancies was 0.8 eV off."}, "notes": ["Charges from +1 to −1 were calculated, in a supercell of 96 atoms whose images lie 10.1 Å apart. There, at one mean-value k-point, away from Γ, VASP relaxed eleven defect structures with PBEsol, and then, with r²SCAN, the best at each charge that the defect held. A relaxation stops, often at its first step in the second functional, once it is predicted to gain under 4 meV more in the first or 8 meV in the second, and that gain is counted. One that runs out of steps may have up to 50 meV left. The size correction (after Kumagai and Oba) uses a static permittivity of 22 to 30 by axis.", "Only its likeliest places were calculated, so a lower one may have been missed. Only the nearest neighbours are listed, so longer bonds may be left out.", "The remaining notes are on the crystal's structure and ground state.", "In a wide-gap oxide of Ti, V, Nb, Ta, Mo or W, the gap in r²SCAN is typically 0 to 15% below the measured edge of absorption, by our tests."], "caution": "Some of these results are doubtful; see the notes after them.", "structure": {"cell": {"a": 7.06, "b": 7.124, "c": 7.235, "alpha": 118.87, "beta": 119.17, "gamma": 90.49}, "sites": [["Hf", "1a", 0, 0, 0], ["Hf", "1a", 0.0075, 0.5163, 0.0634], ["Hf", "1a", 0.0269, 0.5351, 0.5632], ["Hf", "1a", 0.4781, 0.4805, 0.4979], ["Hf", "1a", 0.4913, 0.5043, 0.9958], ["Hf", "1a", 0.5164, 0.0303, 0.5565], ["Hf", "1a", 0.9709, 0.9864, 0.4948], ["Ti", "1a", 0.5167, 0.0335, 0.071], ["O", "1a", 0.0901, 0.3517, 0.2545], ["O", "1a", 0.1578, 0.5201, 0.8902], ["O", "1a", 0.1704, 0.915, 0.8098], ["O", "1a", 0.2937, 0.1664, 0.6597], ["O", "1a", 0.3516, 0.706, 0.3921], ["O", "1a", 0.3646, 0.1249, 0.3001], ["O", "1a", 0.3793, 0.6273, 0.7487], ["O", "1a", 0.4819, 0.3355, 0.1593], ["O", "1a", 0.5891, 0.8594, 0.2433], ["O", "1a", 0.6491, 0.0246, 0.9026], ["O", "1a", 0.6568, 0.4096, 0.7998], ["O", "1a", 0.8001, 0.6686, 0.6678], ["O", "1a", 0.8363, 0.2129, 0.3938], ["O", "1a", 0.8638, 0.6293, 0.3029], ["O", "1a", 0.8755, 0.1294, 0.7555], ["O", "1a", 0.9851, 0.8443, 0.1669]], "relaxed_in": "r²SCAN", "starting_structure": "an ordered model of a disordered alloy, made by putting other elements into a structure from the Materials Project or the Crystallography Open Database and relaxing it with the learned potential PET-OMat"}, "values": {"stable_charges": null, "transition_levels": null, "formation_energy_with_fermi_level_at_valence_band_top_eV": null, "formation_energy_with_fermi_level_in_mid_gap_eV": null}, "ground_state": {"method": "r²SCAN", "program": "our DFT code", "energy_above_hull_meV_per_atom": 38, "magnetic_order": "none"}, "notes_on_the_results": {"notes": ["The band edges are HSE06's, by our DFT code, 4.7 eV apart. Aligned by the mean electrostatic potential, HSE06's valence-band top lies 0.70 eV below r²SCAN's, and its conduction-band bottom 0.61 eV above r²SCAN's, whose gap is 3.43 eV with the supercell's settings. These values leave out spin–orbit coupling, which hardly changes the ground state's gap. Unless it is said below, a deep level stays put while those edges move, so its depth changes by that edge's shift.", "The defect's levels aren't settled, since at a charge of 0 and −1 a run didn't finish or didn't settle.", "The study goes on without counting those runs of the defect, so none of the numbers below is settled. As the Fermi level rises through the gap, the defect's charge goes from +1 to 0, then −1. (+1/0) lies 3.74 eV above the valence-band top and 1.00 eV below the conduction-band bottom: its electron traps itself on a single Ti (one with 7 O neighbours). That comes from the closed shell's own orbital, counted from the band edge, which avoids the self-interaction that spreads such a carrier. This level moves with that edge, so HSE06's shift is no part of its depth. (0/−1) isn't settled: it comes out 4.02 eV above the valence-band top and 0.72 eV below the conduction-band bottom, but would move towards the trapped electron's level by as much as that one is too deep. The crossing (+1/−1) doesn't depend on that, and lies 3.88 eV above the valence-band top. A missing state could only deepen the donor level.", "At a charge of +1, it has 1 O at 0.98 Å. At a charge of −1, it has 2 Hf at 1.91 to 2.05 Å and 4 O at 2.08 to 2.30 Å. At a charge of 0 the defect has the trapped electron. 88% of its orbital is on one Ti. The Ti's 7 bonds to O, of 1.86 to 2.41 Å, change by between −0.02 and +0.16 Å.", "Formation energy, not settled: 0.55 eV with the Fermi level in mid-gap (−1.83 eV at the valence-band top and 1.19 eV at the conduction-band bottom), under the conditions of growth that favour the defect most, with a chemical potential, counted from the element at 0 K, of −0.71 eV for H, in equilibrium with H₂ gas at 1000 K and 1 bar. Steam and other gaseous compounds are counted only as solids at 0 K, so in a crystal that hydrogen reduces easily the true energy is higher. Where the energy is below zero, the defect would form until it had moved the Fermi level. From H₂ gas at 1000 K and 1 bar, whatever else that would form, H⁺ costs −1.83 eV with the Fermi level at the valence-band top.", "At a charge of 0 the defect can capture a hole from the valence-band top, which frees 3.74 eV. Its luminescence isn't settled, since its levels aren't, so these numbers are only for information. The atoms then move, by 1.7 amu^½ Å in mass-weighted distance, and give 0.83 eV to phonons, so the emission peaks at 2.91 eV. Of that relaxation, 0.29 eV is the correction for the cell's size, mostly for the ions' polarisation beyond it. The motion and its forces are only those within the cell. By the forces that set off that motion, the phonons' mean energy is 70 meV, and so the Huang–Rhys factor is 12. That makes the band 0.57 eV wide at half its height in the cold, and 0.61 eV at 300 K. The two states' parabolas cross 2.6 eV up, which is the classical barrier to capture without light. Any error in HSE06's gap passes into these energies.", "At a charge of 0 and −1 at least one starting structure didn't settle, or rearranged the whole cell, and is left out."]}, "run_times": {"this_property": ["Our DFT code, r²SCAN single point (24 atoms, 48 k-points): 14 s on 16 vCPUs (AMD EPYC).", "Our DFT code, HSE06 single point with band energies (24 atoms, 3×3×3 k-mesh, bands at 2 k-points): 3.2 min on 16 vCPUs (AMD EPYC).", "Our DFT code, r²SCAN single point with band energies (24 atoms, 4×4×4 k-mesh, bands at 4 k-points): 16 s on 16 vCPUs (AMD EPYC).", "Our DFT code, r²SCAN DFPT Γ-point phonons, permittivity and Born charges with their ground state (24 atoms, 48 k-points, further k-points of its own for the field's response): 3.3 min on 16 vCPUs (AMD EPYC).", "pydefect, finite-size charge corrections, 16 runs: 1 to 3 s each on 4 vCPUs, summing to 40 s.", "Its runs, timed or not, include those on the perfect crystal, and any on an element, but not those behind its hull of competing phases."]}}